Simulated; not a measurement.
{"formula": "BaPd4Sn12", "space_group": "Im-3", "property": "optical response and colour of a metal", "method": {"name": "r²SCAN", "program": "dft", "known_error": "In our tests on 21 metals, its reflectance near 633 nm missed the measured one by 4 percentage points in the median, but by 19 to 28 in copper, TiN and AuAl₂, and in an earlier test by 38 in VN."}, "notes": ["The spectrum is that of independent particles, without local fields or spin–orbit coupling. The free electrons' damping isn't calculated, but taken as 0.1 eV. The transitions between bands are smeared by 0.1 eV, and their lifetimes, which would smooth peaks and dips, are left out.", "A reflectance is a flat surface's at normal incidence, and the colour is that of its mirror reflection in daylight. They and ε are means over polarisations. The film is free-standing and has that mean ε, and the sunlight is AM1.5G. The sphere is far smaller than the wavelength, and a value for a range is a mean over photon energy. The dip is the lowest clear local minimum from 390 to 750 nm, and its place is only rough.", "The lowest plasmon is taken as the first energy at which ε₁ rises through zero with an ε₂ under 2, or under 5 if that zero is sharp. The strongest peak of energy loss can lie far higher. Over 8 eV ε₁ often grazes zero, so the plasmon can be many eV wide, and another zero could have counted. Its energy hasn't been tested against measurement.", "The remaining notes are on the crystal's structure and ground state.", "r²SCAN puts grey tin, the reference for Sn, about 0.1 eV per atom too far below white tin, the metal (against the real difference in Mehl et al., arXiv:2010.07168). So a metal's formation energy can be about 0.1 eV too high for each Sn atom, as our fit to measured intermetallics also finds, with a wide scatter. That changes its energy above the hull only where elemental Sn is a competing phase."], "structure": {"cell": {"a": 9.511}, "sites": [["Ba", "2a", 0, 0, 0], ["Pd", "8c", 0.25, 0.25, 0.25], ["Sn", "24g", 0, 0.1614, 0.347]], "relaxed_in": "r²SCAN", "starting_structure": "a calculated one from the Alexandria database"}, "values": {"unscreened_plasma_energy_of_free_electrons_eV": 3.18, "lowest_plasmon_eV": 12.88, "interband_onset_eV": null, "reflectance_percent": {"450 nm": 63, "550 nm": 66, "633 nm": 64, "650 nm": 64}, "permittivity_at_633_nm": {"ε1": -7.9, "ε2": 25}, "dip_in_reflectance": {"wavelength_nm": 640, "reflectance_percent": 64}, "interband_ε2": {"0.5 eV": 148, "0.75 eV": 91, "1 eV": 57, "1.25 eV": 37, "1.5 eV": 28, "2 eV": 25, "3 eV": 13, "5 eV": 4.7}, "plasmonic_quality_−ε1/ε2_at_633_nm": 0.31, "colour_CIELAB": {"L*": 85, "a*": -3, "b*": 1, "C*": 3}, "sunlight_absorbed_by_an_opaque_piece_percent": 31, "daylight_through_a_10_nm_film_percent": 17, "absorption_of_a_small_sphere_in_water_um2_per_um3": {"400 to 700 nm": 14, "700 to 1350 nm": 3.8}, "mean_interband_ε2_from_800_to_2500_nm": 66}, "ground_state": {"method": "r²SCAN", "program": "dft", "energy_above_hull_meV_per_atom": 30, "magnetic_order": "none"}, "notes_on_the_results": {"notes": ["The mean ε₁ first rises through zero at 0.37 eV, but with an ε₂ of 168 that is too damped to count as a plasmon. The lowest zero that is sharp, or has little loss, is the plasmon at 12.88 eV.", "The mean ε₂ of the transitions between bands is already over 1 at 0.3 eV, the lowest energy that is looked at, so no onset is given. A clear window, in which it stays under 1 just above the plasmon, is looked for only where the plasmon lies under 5 eV.", "The absorption of a small sphere of it in water has no strong, clear peak between 0.5 and 5 eV, but rises to 111 μm² per μm³ by 5 eV. The sphere's plasmon needs ε₁ near −3.5 and a small ε₂."]}, "run_times": {"this_property": ["r²SCAN single point with independent-particle optics (17 atoms, 6×6×6 k-mesh, 272 bands, k·p interpolation between the k-points): 4.1 min on 4 vCPUs (Intel Xeon)."]}}